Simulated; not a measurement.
{"formula": "GdCu(SeO3)2Cl", "space_group": "P-1", "property": "Bader charges", "method": {"name": "r²SCAN+U (U = 3 eV on Cu), with Bader's analysis of the density", "program": "our DFT code", "known_error": "In our tests on over 100 crystals, our DFT code's and VASP's mean charges of an element differed by 0.01 e in the median, and by about 0.3 e at most, in perchlorates, where our DFT code's match a calculation with all the electrons."}, "notes": ["Sites are numbered by element in the order of the structure's list, and are given only where an element's atoms differ by 0.05 e or more.", "A Bader charge is not an oxidation state: in a salt it's usually smaller, and in an alloy it also counts how the atoms share the space.", "Our own script averages the atoms' charges, and gives any maximum of the density on a bond between two like atoms of a non-metal or metalloid to those atoms.", "The remaining notes are on the crystal's structure and ground state.", "In our tests on ten oxides and oxychlorides of divalent Cu, the gap in r²SCAN with a U missed measured ones by 0.4 eV on average, and was from 1.0 too narrow to 0.4 too wide.", "r²SCAN+U can choose the wrong magnetic order, or give one to a crystal that really has none."], "caution": "The crystal's structure or ground state is in some doubt; see the notes after the results.", "values": {"mean_charges_e": {"Gd": 2.27, "Cu": 1.22, "Se": 2.09, "Cl": -0.66, "O": -1.17}, "charges_of_unlike_sites_e": {"O1": -1.21, "O2": -1.19, "O3": -1.15, "O4": -1.2, "O5": -1.12, "O6": -1.16, "O7": -1.12, "O8": -1.2, "O9": -1.11, "O10": -1.14, "O11": -1.2, "O12": -1.21}, "mean_basin_volumes_Å3": {"Gd": 14.5, "Cu": 10.5, "Se": 16.2, "Cl": 27.8, "O": 14.0}}, "structure": {"cell": {"a": 7.05, "b": 9.174, "c": 12.031, "alpha": 70.33, "beta": 72.88, "gamma": 70.58}, "sites": [["Gd", "2i", 0.2338, 0.1129, 0.4298], ["Gd", "2i", 0.2476, 0.4161, 0.086], ["Cu", "2i", 0.0745, 0.6494, 0.3465], ["Cu", "2i", 0.4202, 0.8756, 0.1612], ["Se", "2i", 0.0329, 0.9073, 0.7476], ["Se", "2i", 0.0842, 0.2351, 0.9037], ["Se", "2i", 0.4429, 0.2348, 0.592], ["Se", "2i", 0.4717, 0.5641, 0.7478], ["Cl", "2i", 0.1061, 0.6206, 0.5388], ["Cl", "2i", 0.4374, 0.8547, 0.9681], ["O", "2i", 0.0167, 0.3521, 0.0016], ["O", "2i", 0.0088, 0.0003, 0.6017], ["O", "2i", 0.0673, 0.622, 0.1926], ["O", "2i", 0.111, 0.2196, 0.2356], ["O", "2i", 0.1277, 0.9605, 0.1746], ["O", "2i", 0.2021, 0.206, 0.6184], ["O", "2i", 0.3133, 0.2718, 0.8267], ["O", "2i", 0.3595, 0.3246, 0.2787], ["O", "2i", 0.3697, 0.596, 0.3018], ["O", "2i", 0.4366, 0.9274, 0.3067], ["O", "2i", 0.4564, 0.8557, 0.5236], ["O", "2i", 0.4563, 0.5074, 0.9006]], "relaxed_in": "r²SCAN+U (U = 3 eV on Cu)", "starting_structure": "a measured one from the Crystallography Open Database"}, "ground_state": {"method": "r²SCAN+U", "program": "our DFT code", "energy_above_hull_meV_per_atom": 1, "magnetic_order": "ferrimagnetic", "kind_of_order_is_decided_in_this_method": false}, "notes_on_the_results": {"notes": ["The remaining notes are on the crystal's structure and ground state.", "The magnetic order is undecided, since the lowest states are too close to rank with confidence. Its opposed Gd and Cu moments are equal, as in an antiferromagnet, and it counts as ferrimagnetic only because no symmetry relates their sites."]}, "run_times": {"this_property": ["Our DFT code, r²SCAN+U single point with Bader charges (44 atoms, 72 k-points, spin-polarised): 6.0 min on 16 vCPUs (AMD EPYC)."]}}